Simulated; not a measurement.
{"formula": "La2Rh3AuGa4", "space_group": "P-4m2", "property": "orbital make-up of the electronic states", "method": {"name": "r²SCAN, with Löwdin's projections of the states", "program": "our DFT code", "known_error": "In our tests on 61 crystals, our DFT code and VASP agreed within 0.05 eV on a centre and 1 point on a share nine times in ten, but another choice of orbitals often changes a share by 10 to 60% of itself, and typically moves a centre by 0.1 eV, or by 0.3 for an early metal's d and 0.7 for a metal's p."}, "notes": ["Our DFT code projects the states on free atoms' orbitals, made orthogonal by Löwdin's method, and our own script averages over energy, so counts and shares are approximate.", "A shell's centre is the mean energy of the middle 80% of its filled states, over all its element's atoms, and its marks are the means around their 10% and 90% points. Its count includes its share of the bonds, so a formally empty shell has one too.", "Energies are from the Fermi level, and states are counted down to −12 eV, or −17 for La 5d, Ga 4s and Ga 4p. A shell may have gaps between its marks, so its centre is a mean and needn't be a level. Weight in a distant band can pull a mark far out, and the centre too.", "Densities of states are of both spins, and are converged to about 5%, except beside narrow peaks and in dips. Those at the Fermi level are averaged over about 0.1 eV, so beside a steep edge they take in its tail.", "The rest of the states lies in shells that aren't named, such as most elements' outer s, or in no orbital, as between the atoms. Most metals' empty p shells aren't projected on, so their neighbours' counts and shares take in part of that weight.", "The d shell of La is wide enough to take in part of the neighbours' states, so its weight in the filled states and at the Fermi level can be too high.", "The f shell of La is empty in the free atom, so its count is mixed in from other states, and its weight in the filled states and at the Fermi level depends much on the projection.", "These states are calculated without spin–orbit coupling, which would split Au 5d."], "structure": {"cell": {"a": 4.315, "c": 10.351}, "sites": [["La", "2g", 0, 0.5, 0.2526], ["Rh", "1a", 0, 0, 0], ["Rh", "2g", 0, 0.5, 0.6257], ["Au", "1b", 0.5, 0.5, 0], ["Ga", "1c", 0.5, 0.5, 0.5], ["Ga", "1d", 0, 0, 0.5], ["Ga", "2g", 0, 0.5, 0.8669]], "relaxed_in": "r²SCAN", "starting_structure": "a calculated one from the Alexandria database"}, "values": {"filled_shells": {"La 5d": {"electrons_per_atom": 2.0, "centre_eV": -2.68, "lower_mark_eV": -6.9, "upper_mark_eV": -0.3}, "La 4f": {"electrons_per_atom": 0.2, "centre_eV": -1.82, "lower_mark_eV": -4.8, "upper_mark_eV": -0.2}, "Rh 4d": {"electrons_per_atom": 8.4, "centre_eV": -2.45, "lower_mark_eV": -4.1, "upper_mark_eV": -1.2}, "Au 5d": {"electrons_per_atom": 9.5, "centre_eV": -5.44, "lower_mark_eV": -6.6, "upper_mark_eV": -3.8}, "Ga 4s": {"electrons_per_atom": 1.2, "centre_eV": -6.84, "lower_mark_eV": -8.5, "upper_mark_eV": -2.5}, "Ga 4p": {"electrons_per_atom": 2.0, "centre_eV": -3.0, "lower_mark_eV": -6.3, "upper_mark_eV": -0.5}}, "states_at_the_fermi_level_per_eV_per_atom": 0.81, "mean_states_per_eV_per_atom_in_ranges_from_the_fermi_level": {"−1.5 to 0 eV": 0.51, "−0.3 to 0 eV": 0.63, "0 to 0.3 eV": 0.86, "0 to 1.5 eV": 0.57}, "shares_at_the_fermi_level_percent": {"Ga 4p": 31, "Rh 4d": 30, "La 5d": 23, "Au 5d": 3, "Ga 4s": 3, "La 4f": 3, "the rest": 7}, "states_at_the_fermi_level_per_eV_per_atom_of_its_element": {"La 5d": 0.95, "La 4f": 0.12, "Rh 4d": 0.81, "Au 5d": 0.26, "Ga 4s": 0.061, "Ga 4p": 0.62}}, "ground_state": {"method": "r²SCAN", "program": "our DFT code", "energy_above_hull_meV_per_atom": 62, "magnetic_order": "none"}, "notes_on_the_results": {"notes": ["Within 1.5 eV of the Fermi level the density of states, per eV and atom and averaged over about 0.1 eV, is highest (0.90) at +0.10 eV. It stays above half of that from −0.83 to +0.88 eV. Within 1.5 eV of the Fermi level it is lowest (0.34) at +1.25 eV."]}, "run_times": {"this_property": ["Our DFT code, r²SCAN single point with density of states (10 atoms, 256 k-points, 1,575-point k-mesh for the density of states): 35 s on 16 vCPUs (AMD EPYC)."]}}